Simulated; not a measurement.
{"material": "Ni₄B₃ on ZnS(110)", "family": "metallic compounds on III–V and II–VI semiconductors", "design": {"semiconductor": "ZnS", "face": "(110)", "contact": "Ni4B3"}, "name": "Ni₄B₃ on ZnS(110)", "semiconductor": "ZnS", "semiconductor_face": "(110)", "contact": "Ni4B3", "contact_structure": "relaxed from COD 1510942", "contact_space_group": "C2/c", "spin": "none, so any magnetic order is left out", "terminating_element": null, "segregated_element": null, "method": "Periodic cells of alternating semiconductor and contact, each with two interfaces and its own orientation of the contact, which takes the strain. The learned potential PET-MAD chose each cell's endings and arrangement. Our DFT code then relaxed all but the semiconductor's middle in r²SCAN (PAW, 480 eV). A barrier joins r²SCAN's Fermi level to the bulk's HSE06 band edges through the electrostatic potential in that middle, with spin–orbit coupling in the valence edge. It and the interface energy are means of the cell's two interfaces. The interface energy is against the bulk semiconductor and the strained contact, whose strain energy is the learned potential's, at the chemical potentials given, which are in the middle of any range that is left free, and against the pure element for any added atoms. That with no reservoir has each cell at the potentials that favour it least, of those that the two crystals allow. A relaxation has settled once its forces are under 0.12 eV/Å and the next step promises under 0.03 eV, or once they are under 0.35 eV/Å and two steps have gained under 0.03 eV.", "check_against_measurements": {"summary": "This method failed its comparison with measurements on such contacts. Against 47 published barriers of cleanly laid contacts on III–V crystals, nearly all pure metals and two on an antimony-covered face, it was 0.30 eV off (root mean square), and 0.19 eV too low on average. The difference between two contacts on one crystal was 0.22 eV off, which is worse than the 0.17 eV of predicting none, though the difference between two semiconductors under one metal did beat that. These compounds, the ordered alloys and interface energies are unchecked. So these values are this method's, and aren't known to be a real contact's.", "properties": {}}, "notes": ["every interface is clean and at 0 K; the search lets the outer 3 to 4 Å of each crystal mix, which for a reactive metal can take up most or all of the contact, as that may be only 11 Å thick", "the search is short and can miss the lowest arrangement, and the barriers have no image lowering or band bending", "the k-mesh is shifted to leave out the zone's centre, so states at a band's very edge aren't sampled; a negative barrier means that the Fermi level lies in the band, and its size is rough", "VASP supplied the band edges' small steps from the k-mesh to the true extrema, and the spin–orbit shift", "the comparison with measurements above has no II–VI crystal; in a separate one, electron barriers on ZnS, ZnTe and CdTe were nearly 0.4 eV too low"], "electron_barrier_eV": 1.35, "hole_barrier_eV": 2.01, "hse06_band_gap_eV": 3.36, "interface_energy_J_per_m2": 1.7, "interface_energy_with_no_reservoir_J_per_m2": 1.92, "values_are": "means over the cells", "cells_without_a_result": 0, "barrier_standard_error_eV": 0.1, "barrier_standard_error_is": "from the 0.14 eV by which such a contact's cells usually scatter", "chemical_potentials_against_the_elements_eV": {"Zn": -0.98, "S": -0.98, "Ni": -0.24, "B": -0.33}, "cells": [{"contact_face": "(001)", "contact_strains_percent": [4.7, -3.9], "area_angstrom2": 61.6, "formula": "B38Ni58S42Zn42", "electron_barrier_eV": 1.33, "hole_barrier_eV": 2.03, "interface_energy_J_per_m2": 1.69, "k_mesh": [4, 4, 1], "largest_force_eV_per_angstrom": 0.049, "relaxation_settled": true, "thickest_mixed_layer_angstrom": 0.1, "contact_atoms": 96, "contact_atoms_over_3.6_angstrom_from_the_semiconductors": 62, "structure_from_the_learned_potential": {"lattice_angstrom": [[3.81, 5.388, 0.0], [-7.62, 5.388, 0.0], [-3.64, 0.109, 40.003]], "species": ["B", "B", "B", "B", "Ni", "Ni", "Ni", "Ni", "Ni", "Ni", "Ni", "Ni", "B", "B", "B", "B", "Ni", "Ni", "Ni", "B", "B", "Ni", "Ni", "Ni", "Ni", "Ni", "Ni", "S", "Zn", "S", "Zn", "Zn", "S", "S", "Zn", "Zn", "S", "S", "Zn", "Zn", "Zn", "S", "Zn", "S", "S", "S", "S", "S", "Zn", "Zn", "Zn", "S", "S", "S", "Zn", "Zn", "Zn", "S", "S", "S", "Zn", "Zn", "Zn", "S", "S", "S", "Zn", "Zn", "Zn", "S", "S", "S", "Zn", "Zn", "Zn", "S", "S", "S", "Zn", "Zn", "Zn", "S", "S", "S", "Zn", "Zn", "Zn", "S", "S", "S", "Zn", "Zn", "Zn", "Zn", "S", "Zn", "S", "Zn", "S", "Zn", "S", "Zn", "S", "Zn", "S", "S", "Zn", "S", "Zn", "S", "Ni", "Zn", "Ni", "Ni", "Ni", "Ni", "Ni", "B", "Ni", "B", "Ni", "B", "B", "Ni", "B", "B", "B", "B", "Ni", "Ni", "Ni", "Ni", "Ni", "Ni", "Ni", "Ni", "B", "B", "B", "B", "Ni", "Ni", "Ni", "Ni", "B", "B", "B", "B", "Ni", "Ni", "Ni", "Ni", "B", "B", "B", "B", "Ni", "Ni", "Ni", "Ni", "Ni", "Ni", "Ni", "Ni", "B", "B", "B", "B", "Ni", "Ni", "Ni", "Ni", "B", "B", "B", "B", "Ni", "Ni", "Ni", "Ni"], "cartesian_positions_angstrom": [[-1.012, 1.27, -15.614], [-1.009, 5.267, -15.625], [-4.795, 8.051, -15.582], [-4.819, 3.97, -15.61], [-0.538, 3.333, -15.364], [-4.336, 6.064, -15.378], [-0.549, 7.392, -15.375], [-4.347, 10.071, -15.25], [1.024, 5.531, -15.129], [-2.814, 4.168, -15.158], [-2.751, 8.225, -15.08], [-6.6, 6.878, -15.029], [-2.334, 6.171, -14.778], [-6.143, 4.886, -14.732], [-2.407, 2.256, -14.739], [1.481, 3.608, -14.586], [-1.127, 1.37, -13.654], [-4.7, 7.918, -13.59], [-0.918, 5.299, -13.599], [-5.287, 6.0, -13.515], [-1.672, 7.206, -13.499], [-4.907, 3.876, -13.475], [0.358, 7.365, -13.054], [0.45, 2.868, -13.006], [-3.309, 5.851, -13.028], [-7.017, 5.234, -12.986], [1.909, 4.75, -12.845], [-0.023, 4.542, -11.724], [-2.514, 7.857, -11.642], [-3.549, 4.045, -11.67], [-5.726, 6.953, -11.601], [-1.585, 2.581, -11.566], [-4.118, 9.532, -11.339], [-1.976, 6.788, -9.601], [0.011, 5.564, -9.575], [-3.75, 5.239, -9.577], [-1.862, 1.466, -9.516], [-5.689, 6.563, -9.407], [-3.895, 10.776, -9.376], [-1.917, 8.054, -7.637], [-5.734, 8.095, -7.612], [0.022, 4.112, -7.714], [-1.869, 2.743, -7.587], [-3.81, 4.004, -7.62], [-3.825, 9.392, -7.555], [-1.904, 6.722, -5.727], [-5.724, 6.736, -5.721], [-1.895, 1.359, -5.72], [-3.816, 5.383, -5.721], [-7.623, 5.394, -5.684], [0.012, 5.387, -5.727], [-3.81, 4.041, -3.81], [-3.81, 9.429, -3.81], [0.0, 4.041, -3.81], [-1.905, 8.082, -3.81], [-5.715, 8.082, -3.81], [-1.905, 2.694, -3.81], [-1.905, 6.735, -1.905], [-5.715, 6.735, -1.905], [-1.905, 1.347, -1.905], [-3.81, 5.388, -1.905], [-3.81, 10.776, -1.905], [0.0, 5.388, -1.905], [-3.81, 4.041, 0.0], [-3.81, 9.429, 0.0], [0.0, 4.041, 0.0], [-1.905, 8.082, 0.0], [-5.715, 8.082, 0.0], [-1.905, 2.694, 0.0], [-1.905, 6.735, 1.905], [-5.715, 6.735, 1.905], [-1.905, 1.347, 1.905], [-3.81, 5.388, 1.905], [-7.62, 5.388, 1.905], [0.0, 5.388, 1.905], [-3.81, 4.041, 3.81], [-3.81, 9.429, 3.81], [0.0, 4.041, 3.81], [-1.905, 8.082, 3.81], [-5.715, 8.082, 3.81], [-1.905, 2.694, 3.81], [-1.909, 6.723, 5.69], [-5.707, 6.742, 5.739], [-1.904, 1.342, 5.716], [-3.813, 5.38, 5.715], [-7.615, 5.388, 5.727], [0.003, 5.387, 5.702], [0.008, 4.017, 7.594], [-3.819, 4.026, 7.626], [-3.802, 9.464, 7.678], [-1.924, 8.09, 7.559], [-1.905, 2.68, 7.621], [-5.691, 8.084, 7.65], [-0.003, 5.399, 9.448], [-1.934, 6.677, 9.406], [-3.845, 5.36, 9.541], [1.915, 6.717, 9.541], [-3.763, 10.808, 9.617], [-5.688, 6.784, 9.613], [-1.976, 8.045, 11.227], [-0.021, 4.072, 11.367], [-1.945, 2.727, 11.376], [-3.896, 3.976, 11.421], [-5.638, 8.222, 11.447], [-3.733, 9.503, 11.582], [-2.19, 6.558, 13.042], [-0.163, 5.435, 13.326], [1.663, 6.977, 13.463], [-3.791, 4.838, 13.619], [-5.986, 7.659, 13.742], [-0.421, 2.95, 13.799], [-2.965, 9.218, 13.885], [1.267, 4.272, 15.083], [-6.238, 5.905, 15.076], [-2.595, 2.991, 15.114], [-2.428, 7.116, 15.16], [-4.727, 7.964, 15.542], [-4.242, 9.973, 15.545], [-1.05, 1.132, 15.59], [-4.227, 5.874, 15.6], [-4.837, 3.928, 15.633], [-0.476, 7.255, 15.639], [-0.522, 3.23, 15.666], [-1.008, 5.22, 15.702], [-7.32, 5.652, 16.804], [-3.529, 6.972, 16.845], [0.308, 4.293, 16.868], [-3.54, 2.952, 16.876], [-3.081, 9.037, 17.096], [-3.075, 4.989, 17.147], [0.729, 6.348, 17.146], [0.732, 2.305, 17.134], [2.288, 4.473, 17.386], [-5.339, 5.819, 17.431], [-1.534, 3.128, 17.458], [-1.532, 7.171, 17.455], [-1.066, 1.164, 17.674], [-4.868, 7.904, 17.686], [-4.885, 3.868, 17.724], [-1.063, 5.215, 17.751], [0.253, 4.223, 18.902], [-7.392, 5.555, 18.855], [-3.591, 6.894, 18.892], [-3.59, 2.866, 18.91], [-0.465, 6.224, 19.187], [-0.46, 2.174, 19.151], [-4.293, 8.916, 19.147], [-4.282, 4.87, 19.177], [1.688, 6.266, 19.442], [-5.95, 7.596, 19.431], [-2.159, 8.931, 19.426], [-2.138, 4.882, 19.458], [0.268, 3.086, 20.605], [-3.549, 9.822, 20.582], [-3.533, 5.773, 20.611], [0.28, 7.122, 20.621], [2.075, 4.216, 20.903], [-5.54, 5.554, 20.873], [-1.727, 6.908, 20.889], [-1.73, 2.869, 20.94], [-0.201, 5.058, 21.221], [-0.196, 1.02, 21.17], [-4.015, 7.743, 21.191], [-4.018, 3.701, 21.213], [1.616, 6.19, 21.5], [-6.014, 7.534, 21.477], [-2.212, 8.879, 21.471], [-2.198, 4.83, 21.508], [0.216, 3.02, 22.657], [-3.617, 9.763, 22.616], [-3.597, 5.71, 22.642], [0.219, 7.075, 22.67], [-5.265, 8.44, 22.927], [-5.268, 4.377, 22.926], [-1.457, 5.744, 22.95], [-1.468, 1.73, 22.962], [1.654, 5.077, 23.225], [-5.945, 6.398, 23.18], [-2.159, 7.756, 23.196], [-2.135, 3.728, 23.267]]}, "structure_relaxed_in_r2scan": {"lattice_angstrom": [[3.81, 5.388, 0.0], [-7.62, 5.388, 0.0], [-3.642, 0.122, 40.003]], "species": ["B", "B", "B", "B", "Ni", "Ni", "Ni", "Ni", "Ni", "Ni", "Ni", "Ni", "B", "B", "B", "B", "Ni", "Ni", "Ni", "B", "B", "Ni", "Ni", "Ni", "Ni", "Ni", "Ni", "S", "Zn", "S", "Zn", "Zn", "S", "S", "Zn", "Zn", "S", "S", "Zn", "Zn", "Zn", "S", "Zn", "S", "S", "S", "S", "S", "Zn", "Zn", "Zn", "S", "S", "S", "Zn", "Zn", "Zn", "S", "S", "S", "Zn", "Zn", "Zn", "S", "S", "S", "Zn", "Zn", "Zn", "S", "S", "S", "Zn", "Zn", "Zn", "S", "S", "S", "Zn", "Zn", "Zn", "S", "S", "S", "Zn", "Zn", "Zn", "S", "S", "S", "Zn", "Zn", "Zn", "Zn", "S", "Zn", "S", "Zn", "S", "Zn", "S", "Zn", "S", "Zn", "S", "S", "Zn", "S", "Zn", "S", "Ni", "Zn", "Ni", "Ni", "Ni", "Ni", "Ni", "B", "Ni", "B", "Ni", "B", "B", "Ni", "B", "B", "B", "B", "Ni", "Ni", "Ni", "Ni", "Ni", "Ni", "Ni", "Ni", "B", "B", "B", "B", "Ni", "Ni", "Ni", "Ni", "B", "B", "B", "B", "Ni", "Ni", "Ni", "Ni", "B", "B", "B", "B", "Ni", "Ni", "Ni", "Ni", "Ni", "Ni", "Ni", "Ni", "B", "B", "B", "B", "Ni", "Ni", "Ni", "Ni", "B", "B", "B", "B", "Ni", "Ni", "Ni", "Ni"], "cartesian_positions_angstrom": [[-1.021, 1.265, -15.611], [-1.017, 5.271, -15.612], [-4.808, 8.064, -15.581], [-4.825, 3.978, -15.598], [-0.572, 3.331, -15.377], [-4.346, 6.087, -15.416], [-0.552, 7.4, -15.423], [-4.354, 10.068, -15.253], [1.023, 5.54, -15.12], [-2.832, 4.183, -15.141], [-2.752, 8.226, -15.085], [-6.621, 6.879, -15.028], [-2.35, 6.181, -14.795], [-6.144, 4.893, -14.732], [-2.426, 2.259, -14.741], [1.46, 3.603, -14.591], [-1.148, 1.365, -13.649], [-4.714, 7.889, -13.602], [-0.939, 5.296, -13.607], [-5.251, 5.975, -13.536], [-1.688, 7.208, -13.531], [-4.919, 3.876, -13.46], [0.332, 7.377, -13.071], [0.434, 2.885, -12.986], [-3.299, 5.83, -13.036], [-7.013, 5.274, -12.986], [1.978, 4.707, -12.838], [0.01, 4.568, -11.733], [-2.552, 7.812, -11.672], [-3.539, 4.019, -11.648], [-5.72, 6.965, -11.619], [-1.585, 2.572, -11.568], [-4.066, 9.563, -11.332], [-1.976, 6.772, -9.593], [0.015, 5.551, -9.584], [-3.756, 5.214, -9.581], [-1.861, 1.465, -9.499], [-5.682, 6.573, -9.412], [-3.888, 10.784, -9.377], [-1.918, 8.043, -7.648], [-5.727, 8.1, -7.628], [0.027, 4.11, -7.7], [-1.867, 2.747, -7.586], [-3.813, 4.0, -7.603], [-3.816, 9.394, -7.549], [-1.904, 6.722, -5.718], [-5.723, 6.742, -5.718], [-1.892, 1.36, -5.71], [-3.818, 5.387, -5.726], [-7.619, 5.396, -5.69], [0.014, 5.388, -5.733], [-3.81, 4.041, -3.81], [-3.81, 9.429, -3.81], [0.0, 4.041, -3.81], [-1.905, 8.082, -3.81], [-5.715, 8.082, -3.81], [-1.905, 2.694, -3.81], [-1.905, 6.735, -1.905], [-5.715, 6.735, -1.905], [-1.905, 1.347, -1.905], [-3.81, 5.388, -1.905], [-3.81, 10.776, -1.905], [0.0, 5.388, -1.905], [-3.81, 4.041, 0.0], [-3.81, 9.429, 0.0], [0.0, 4.041, 0.0], [-1.905, 8.082, 0.0], [-5.715, 8.082, 0.0], [-1.905, 2.694, 0.0], [-1.905, 6.735, 1.905], [-5.715, 6.735, 1.905], [-1.905, 1.347, 1.905], [-3.81, 5.388, 1.905], [-7.62, 5.388, 1.905], [0.0, 5.388, 1.905], [-3.81, 4.041, 3.81], [-3.81, 9.429, 3.81], [0.0, 4.041, 3.81], [-1.905, 8.082, 3.81], [-5.715, 8.082, 3.81], [-1.905, 2.694, 3.81], [-1.909, 6.728, 5.689], [-5.706, 6.744, 5.736], [-1.903, 1.347, 5.712], [-3.814, 5.381, 5.72], [-7.615, 5.389, 5.732], [0.005, 5.392, 5.7], [0.011, 4.026, 7.578], [-3.818, 4.032, 7.622], [-3.802, 9.473, 7.676], [-1.925, 8.102, 7.562], [-1.901, 2.692, 7.62], [-5.688, 8.091, 7.653], [-0.002, 5.417, 9.432], [-1.936, 6.688, 9.396], [-3.843, 5.364, 9.551], [1.922, 6.726, 9.522], [-3.755, 10.82, 9.623], [-5.682, 6.794, 9.606], [-1.967, 8.033, 11.239], [-0.017, 4.092, 11.319], [-1.933, 2.732, 11.376], [-3.893, 3.976, 11.413], [-5.634, 8.242, 11.444], [-3.719, 9.511, 11.574], [-2.183, 6.556, 13.052], [-0.149, 5.427, 13.305], [1.688, 6.974, 13.453], [-3.732, 4.808, 13.643], [-6.012, 7.671, 13.706], [-0.444, 2.984, 13.81], [-3.027, 9.225, 13.908], [1.27, 4.278, 15.072], [-6.259, 5.903, 15.066], [-2.594, 2.972, 15.111], [-2.429, 7.146, 15.152], [-4.757, 7.944, 15.525], [-4.248, 9.953, 15.574], [-1.059, 1.109, 15.587], [-4.265, 5.886, 15.617], [-4.83, 3.942, 15.632], [-0.487, 7.261, 15.666], [-0.524, 3.209, 15.673], [-1.003, 5.222, 15.68], [-7.311, 5.64, 16.804], [-3.535, 6.972, 16.838], [0.311, 4.295, 16.859], [-3.522, 2.957, 16.874], [-3.08, 9.023, 17.111], [-3.07, 4.996, 17.144], [0.715, 6.354, 17.18], [0.729, 2.297, 17.133], [2.281, 4.461, 17.382], [-5.339, 5.786, 17.438], [-1.53, 3.117, 17.458], [-1.543, 7.152, 17.45], [-1.06, 1.149, 17.675], [-4.869, 7.893, 17.687], [-4.883, 3.844, 17.725], [-1.07, 5.2, 17.749], [0.259, 4.213, 18.9], [-7.388, 5.531, 18.855], [-3.591, 6.873, 18.891], [-3.59, 2.836, 18.906], [-0.433, 6.203, 19.198], [-0.438, 2.154, 19.158], [-4.266, 8.887, 19.154], [-4.252, 4.844, 19.185], [1.702, 6.261, 19.458], [-5.948, 7.592, 19.43], [-2.15, 8.925, 19.434], [-2.128, 4.862, 19.456], [0.264, 3.094, 20.609], [-3.551, 9.828, 20.59], [-3.525, 5.774, 20.616], [0.282, 7.125, 20.633], [2.07, 4.209, 20.915], [-5.539, 5.55, 20.879], [-1.728, 6.902, 20.892], [-1.734, 2.868, 20.961], [-0.201, 5.063, 21.213], [-0.196, 1.025, 21.169], [-4.018, 7.745, 21.183], [-4.022, 3.704, 21.193], [1.612, 6.182, 21.504], [-6.024, 7.531, 21.472], [-2.218, 8.872, 21.472], [-2.199, 4.83, 21.52], [0.202, 3.037, 22.665], [-3.622, 9.772, 22.623], [-3.616, 5.71, 22.643], [0.211, 7.092, 22.67], [-5.301, 8.474, 22.925], [-5.298, 4.405, 22.932], [-1.481, 5.755, 22.97], [-1.493, 1.751, 22.959], [1.638, 5.093, 23.23], [-5.953, 6.422, 23.174], [-2.169, 7.77, 23.191], [-2.168, 3.734, 23.282]]}}, {"contact_face": "(001)", "contact_strains_percent": [0.9, -5.1], "area_angstrom2": 102.6, "formula": "B88Ni128S65Zn65", "electron_barrier_eV": 1.37, "hole_barrier_eV": 1.99, "interface_energy_J_per_m2": 1.7, "rough_electron_barriers_at_the_semiconductors_upper_and_lower_faces_from_the_field_in_its_middle_eV": [1.3, 1.43], "k_mesh": [4, 2, 1], "largest_force_eV_per_angstrom": 0.074, "relaxation_settled": true, "thickest_mixed_layer_angstrom": 0.2, "contact_atoms": 216, "contact_atoms_over_3.6_angstrom_from_the_semiconductors": 162, "structure_from_the_learned_potential": {"lattice_angstrom": [[-7.62, 5.388, 0.0], [-3.81, -10.776, 0.0], [-3.213, 0.892, 42.341]], "species": ["Ni", "Ni", "Ni", "Ni", "Ni", "Ni", "Ni", "B", "B", "B", "B", "B", "B", "B", "Ni", "Ni", "Ni", "Ni", "Ni", "Ni", "Ni", "Ni", "Ni", "B", "B", "B", "B", "B", "B", "Ni", "Ni", "B", "Ni", "Ni", "Ni", "Ni", "Ni", "Ni", "Ni", "Ni", "Ni", "Ni", "B", "B", "B", "B", "Ni", "Zn", "Zn", "Zn", "S", "Zn", "Zn", "S", "S", "S", "S", "S", "S", "S", "S", "Zn", "S", "Zn", "Zn", "Zn", "Zn", "Zn", "Zn", "Zn", "Zn", "Zn", "S", "S", "S", "S", "S", "S", "S", "S", "S", "S", "Zn", "Zn", "Zn", "Zn", "Zn", "S", "S", "S", "S", "S", "Zn", "Zn", "Zn", "Zn", "Zn", "S", "S", "S", "S", "S", "Zn", "Zn", "Zn", "Zn", "Zn", "S", "S", "S", "S", "S", "Zn", "Zn", "Zn", "Zn", "Zn", "S", "S", "S", "S", "S", "Zn", "Zn", "Zn", "Zn", "Zn", "S", "S", "S", "S", "S", "Zn", "Zn", "Zn", "Zn", "Zn", "S", "S", "S", "S", "S", "Zn", "Zn", "Zn", "Zn", "Zn", "S", "S", "S", "S", "Zn", "S", "Zn", "Zn", "Zn", "Zn", "Zn", "Zn", "Zn", "Zn", "S", "S", "Zn", "S", "S", "S", "S", "S", "Zn", "Zn", "S", "S", "Zn", "Ni", "Zn", "Zn", "S", "Ni", "Ni", "Ni", "Ni", "Ni", "Ni", "Ni", "Ni", "Ni", "Ni", "Ni", "B", "Ni", "Ni", "B", "B", "B", "B", "B", "B", "Ni", "Ni", "Ni", "Ni", "Ni", "Ni", "Ni", "Ni", "B", "B", "B", "B", "B", "B", "B", "Ni", "Ni", "Ni", "Ni", "Ni", "Ni", "Ni", "B", "B", "B", "B", "B", "B", "B", "Ni", "Ni", "Ni", "Ni", "Ni", "Ni", "Ni", "Ni", "Ni", "Ni", "Ni", "Ni", "Ni", "Ni", "B", "B", "B", "B", "B", "B", "B", "Ni", "Ni", "Ni", "Ni", "Ni", "Ni", "Ni", "B", "B", "B", "B", "B", "B", "B", "Ni", "Ni", "Ni", "Ni", "Ni", "Ni", "Ni", "B", "B", "B", "B", "B", "B", "B", "Ni", "Ni", "Ni", "Ni", "Ni", "Ni", "Ni", "Ni", "Ni", "Ni", "Ni", "Ni", "Ni", "Ni", "B", "B", "B", "B", "B", "B", "B", "Ni", "Ni", "Ni", "Ni", "Ni", "Ni", "Ni", "B", "B", "B", "B", "B", "B", "B", "Ni", "Ni", "Ni", "Ni", "Ni", "Ni", "Ni", "B", "B", "B", "B", "B", "B", "B", "Ni", "Ni", "Ni", "Ni", "Ni", "Ni", "Ni", "Ni", "Ni", "Ni", "Ni", "Ni", "Ni", "Ni", "B", "B", "B", "B", "B", "B", "B"], "cartesian_positions_angstrom": [[-10.226, -2.844, -15.82], [-6.406, -3.61, -15.793], [-2.566, -4.401, -15.787], [-6.402, -7.466, -15.782], [-2.58, -0.587, -15.772], [-6.418, 0.202, -15.768], [-6.398, 4.038, -15.737], [-8.473, -3.755, -15.436], [-4.666, -8.373, -15.448], [-4.64, 3.156, -15.388], [-4.654, -4.51, -15.404], [-4.645, -0.699, -15.397], [-0.811, -1.487, -15.363], [-8.452, 0.096, -15.249], [-4.073, -10.265, -15.179], [-4.016, 1.249, -15.157], [-4.103, -2.588, -15.175], [-7.945, -1.808, -15.16], [-4.107, -6.404, -15.16], [-7.903, -5.634, -15.101], [-7.837, 2.007, -15.074], [-2.068, -2.398, -14.042], [-5.91, -1.616, -14.017], [-9.228, -2.809, -14.002], [-5.402, 0.288, -13.97], [-5.393, -7.399, -13.945], [-9.192, -6.606, -13.912], [-5.439, -3.526, -13.916], [-1.564, -0.488, -13.908], [-5.783, 2.233, -13.825], [-9.715, -0.854, -13.838], [-1.609, -4.282, -13.806], [-5.843, -5.458, -13.691], [-2.03, 1.426, -13.629], [-9.666, -4.71, -13.542], [-3.631, -4.381, -13.534], [-7.444, -3.682, -13.508], [-3.607, -8.272, -13.516], [-7.371, -7.501, -13.459], [-3.549, -0.582, -13.453], [-7.381, 4.108, -13.427], [-7.468, 0.186, -13.389], [-4.062, -10.174, -13.18], [-4.077, 1.335, -13.083], [-4.076, -6.256, -13.021], [-7.872, -5.549, -12.914], [-5.357, 0.25, -12.001], [-5.733, -2.884, -11.702], [-9.223, -2.902, -11.702], [-1.96, -3.027, -11.684], [-7.507, -1.091, -11.535], [-5.745, -8.223, -11.476], [-5.701, 2.669, -11.39], [-3.844, -1.435, -11.377], [-7.667, -6.598, -11.273], [-3.772, -6.888, -11.26], [-7.7, 3.789, -11.24], [-9.512, -3.975, -9.614], [-5.718, -3.976, -9.599], [-1.944, -4.062, -9.571], [-1.911, 1.322, -9.529], [-7.592, 5.402, -9.583], [-5.662, 1.296, -9.48], [-7.641, 0.035, -9.502], [-3.757, -0.063, -9.487], [-3.85, -5.34, -9.461], [-7.611, -5.243, -9.346], [-1.883, -2.702, -7.657], [-9.536, -2.675, -7.655], [-5.715, -8.096, -7.622], [-5.71, -2.675, -7.644], [-5.715, 2.714, -7.595], [-7.609, 4.06, -7.646], [-7.623, -1.345, -7.634], [-3.83, -6.734, -7.61], [-7.612, -6.731, -7.593], [-3.79, -1.371, -7.586], [-5.716, -4.027, -5.735], [-5.714, 1.343, -5.716], [-1.899, -4.036, -5.733], [-5.711, -9.432, -5.717], [-9.528, -4.026, -5.741], [-3.805, 0.002, -5.702], [-7.62, -5.369, -5.69], [0.006, -0.004, -5.717], [-3.809, -5.377, -5.704], [-7.623, -0.004, -5.714], [-3.81, -1.347, -3.81], [-7.62, -6.735, -3.81], [-7.62, 4.041, -3.81], [-3.81, -6.735, -3.81], [-7.62, -1.347, -3.81], [-5.715, -8.082, -3.81], [-5.715, -2.694, -3.81], [-9.525, -2.694, -3.81], [-1.905, -2.694, -3.81], [-5.715, 2.694, -3.81], [-5.715, -9.429, -1.905], [-5.715, -4.041, -1.905], [-9.525, -4.041, -1.905], [-1.905, -4.041, -1.905], [-5.715, 1.347, -1.905], [-3.81, -5.388, -1.905], [-3.81, 0.0, -1.905], [-7.62, 0.0, -1.905], [-3.81, -10.776, -1.905], [-7.62, -5.388, -1.905], [-3.81, -6.735, 0.0], [-3.81, -1.347, 0.0], [-7.62, -1.347, 0.0], [-7.62, 4.041, 0.0], [-7.62, -6.735, 0.0], [-1.905, -2.694, 0.0], [-5.715, -8.082, 0.0], [-5.715, 2.694, 0.0], [-9.525, -2.694, 0.0], [-5.715, -2.694, 0.0], [-1.905, -4.041, 1.905], [-5.715, -9.429, 1.905], [-5.715, 1.347, 1.905], [-9.525, -4.041, 1.905], [-5.715, -4.041, 1.905], [-3.81, -10.776, 1.905], [-3.81, -5.388, 1.905], [-7.62, -5.388, 1.905], [-7.62, 0.0, 1.905], [-3.81, 0.0, 1.905], [-7.62, 4.041, 3.81], [-3.81, -6.735, 3.81], [-7.62, -6.735, 3.81], [-7.62, -1.347, 3.81], [-3.81, -1.347, 3.81], [-9.525, -2.694, 3.81], [-1.905, -2.694, 3.81], [-5.715, -2.694, 3.81], [-5.715, 2.694, 3.81], [-5.715, -8.082, 3.81], [-9.52, -4.027, 5.752], [-1.9, -4.079, 5.689], [-5.712, -4.073, 5.697], [-5.714, 1.37, 5.745], [-5.726, -9.377, 5.763], [-7.602, -0.014, 5.721], [-0.01, 0.047, 5.664], [-3.803, 0.038, 5.675], [-7.632, -5.407, 5.747], [-3.809, -5.415, 5.721], [-7.62, 4.045, 7.522], [-3.771, -1.363, 7.53], [-7.614, -1.403, 7.613], [-3.829, -6.767, 7.643], [-5.676, -2.687, 7.553], [-7.644, -6.668, 7.752], [-1.874, -2.704, 7.546], [-5.774, -8.048, 7.712], [-5.712, 2.716, 7.672], [-9.546, -2.718, 7.703], [-0.019, 0.09, 9.302], [-3.768, 0.003, 9.374], [-3.816, -5.377, 9.469], [-7.532, -0.054, 9.472], [-1.842, -4.122, 9.42], [-5.639, -3.958, 9.484], [-7.611, -5.194, 9.592], [-5.666, 1.314, 9.535], [-1.926, 1.398, 9.651], [-9.573, -3.988, 9.7], [-7.477, 3.912, 11.041], [-3.625, -1.335, 11.261], [-1.83, -2.754, 11.372], [-5.438, -2.757, 11.469], [-7.377, -1.208, 11.592], [-3.456, -6.228, 11.666], [-6.059, 2.155, 11.721], [-9.124, 0.162, 11.808], [-2.643, 1.545, 11.941], [-10.483, -4.505, 11.948], [-7.115, -5.586, 11.968], [-5.108, -6.118, 13.051], [-3.34, -4.342, 13.151], [-7.073, -3.592, 13.166], [-7.038, 0.321, 13.192], [-3.362, -7.899, 13.199], [-7.169, 4.198, 13.228], [-3.303, -0.427, 13.256], [-7.168, -7.337, 13.26], [-8.622, -1.661, 13.499], [-8.695, -5.456, 13.475], [-4.819, 1.442, 13.622], [-9.155, -3.525, 13.626], [-8.654, 2.194, 13.664], [-1.028, 0.722, 13.651], [-5.317, -8.105, 13.677], [-5.329, 3.352, 13.691], [-1.501, -1.236, 13.734], [-5.244, -4.26, 13.731], [-9.098, 0.293, 13.747], [-5.297, -0.473, 13.761], [-4.79, -2.388, 13.824], [-10.42, -4.498, 14.81], [-2.83, 1.651, 14.884], [-6.632, 2.39, 14.88], [-2.838, -6.076, 14.879], [-6.563, -5.319, 14.887], [-6.659, -1.444, 14.92], [-2.77, -2.208, 14.941], [-6.069, 4.383, 15.042], [-9.863, -2.54, 15.05], [-2.274, -4.111, 15.083], [-6.071, 0.518, 15.122], [-2.243, -0.225, 15.121], [-6.075, -3.336, 15.115], [-6.075, -7.198, 15.141], [-8.112, -3.452, 15.485], [-4.307, -8.08, 15.505], [-0.467, -1.139, 15.525], [-4.29, -0.377, 15.546], [-8.112, 0.401, 15.543], [-4.272, -4.222, 15.546], [-8.129, -7.292, 15.542], [-10.514, -5.46, 16.611], [-6.731, -6.247, 16.65], [-2.918, -7.017, 16.635], [-6.726, 1.456, 16.659], [-2.912, 0.688, 16.657], [-6.736, -2.406, 16.66], [-2.909, -3.168, 16.681], [-10.037, -3.525, 17.106], [-6.232, -4.298, 17.148], [-2.424, -5.073, 17.158], [-6.232, 3.408, 17.148], [-6.227, -8.148, 17.165], [-6.232, -0.445, 17.17], [-2.412, -1.21, 17.19], [-0.893, 0.751, 17.12], [-8.517, -5.4, 17.14], [-4.712, -6.181, 17.121], [-8.521, 2.294, 17.148], [-4.712, 1.522, 17.14], [-8.518, -1.557, 17.141], [-4.711, -2.327, 17.149], [-4.218, -8.106, 17.613], [-8.041, -3.483, 17.613], [-4.228, -4.257, 17.633], [-8.025, 4.218, 17.623], [-8.039, -7.33, 17.63], [-8.04, 0.367, 17.637], [-4.227, -0.402, 17.641], [-10.497, -5.49, 18.731], [-6.688, -6.27, 18.742], [-2.875, -7.054, 18.733], [-6.69, 1.432, 18.75], [-2.882, 0.664, 18.753], [-6.689, -2.432, 18.746], [-2.88, -3.199, 18.757], [-1.135, -0.247, 19.065], [-8.758, -6.405, 19.076], [-4.943, -7.181, 19.063], [-8.751, 1.291, 19.092], [-4.948, 0.518, 19.089], [-8.747, -2.558, 19.081], [-4.943, -3.334, 19.089], [-4.401, -9.058, 19.437], [-8.208, -4.436, 19.438], [-4.391, -5.217, 19.436], [-8.207, 3.265, 19.447], [-4.401, 2.491, 19.445], [-8.203, -0.591, 19.447], [-4.393, -1.361, 19.451], [-9.527, -5.546, 20.545], [-5.714, -6.321, 20.542], [-9.526, -1.698, 20.548], [-5.714, 1.385, 20.558], [-1.904, 0.609, 20.555], [-5.714, -2.465, 20.553], [-1.902, -3.232, 20.56], [-7.72, 5.149, 21.028], [-7.721, -6.398, 21.026], [-3.91, -7.171, 21.022], [-7.719, 1.3, 21.041], [-3.909, 0.53, 21.043], [-7.721, -2.549, 21.035], [-3.911, -3.321, 21.042], [-9.979, -3.633, 21.053], [-6.167, -4.403, 21.038], [-2.356, -5.171, 21.051], [-6.17, 3.296, 21.061], [-6.169, -8.255, 21.053], [-6.166, -0.552, 21.054], [-2.359, -1.323, 21.067], [-4.368, -9.107, 21.536], [-8.178, -4.487, 21.53], [-4.366, -5.261, 21.528], [-8.177, 3.214, 21.544], [-4.371, 2.444, 21.538], [-8.178, -0.637, 21.537], [-4.365, -1.407, 21.547], [-9.485, -5.598, 22.648], [-5.681, -6.369, 22.634], [-9.497, -1.746, 22.646], [-5.682, 1.334, 22.657], [-1.867, 0.555, 22.658], [-5.686, -2.515, 22.646], [-1.872, -3.288, 22.655], [-8.945, -3.627, 23.013], [-5.141, -4.399, 22.995], [-8.952, 0.219, 23.019], [-5.138, 3.299, 23.027], [-5.131, -8.25, 23.016], [-5.132, -0.548, 23.02], [-1.336, -1.326, 23.029], [-3.392, -9.171, 23.343], [-7.199, -4.535, 23.328], [-3.394, -5.295, 23.338], [-7.204, 3.167, 23.351], [-3.394, 2.38, 23.335], [-7.201, -0.677, 23.335], [-3.392, -1.462, 23.359], [-5.871, 4.229, 24.468], [-5.871, -7.326, 24.442], [-9.682, -2.706, 24.454], [-5.86, 0.373, 24.47], [-2.052, -0.4, 24.485], [-5.856, -3.476, 24.457], [-2.06, -4.242, 24.472], [-9.183, -4.62, 24.964], [-5.378, -5.396, 24.929], [-9.192, -0.775, 24.956], [-5.375, 2.293, 24.975], [-5.377, -9.253, 24.972], [-5.376, -1.558, 24.948], [-1.566, -2.325, 24.968], [-7.672, 5.04, 24.965], [-7.675, -6.498, 24.903], [-3.865, -7.276, 24.89], [-7.669, 1.189, 24.931], [-3.854, 0.406, 24.939], [-7.674, -2.656, 24.888], [-3.855, -3.433, 24.952], [-10.982, -3.791, 25.444], [-7.163, -4.548, 25.423], [-3.382, -5.333, 25.434], [-7.17, 3.135, 25.433], [-3.363, 2.372, 25.406], [-7.172, -0.718, 25.416], [-3.365, -1.51, 25.47]]}, "structure_relaxed_in_r2scan": {"lattice_angstrom": [[-7.62, 5.388, 0.0], [-3.81, -10.776, 0.0], [-3.215, 0.907, 42.356]], "species": ["Ni", "Ni", "Ni", "Ni", "Ni", "Ni", "Ni", "B", "B", "B", "B", "B", "B", "B", "Ni", "Ni", "Ni", "Ni", "Ni", "Ni", "Ni", "Ni", "Ni", "B", "B", "B", "B", "B", "B", "Ni", "Ni", "B", "Ni", "Ni", "Ni", "Ni", "Ni", "Ni", "Ni", "Ni", "Ni", "Ni", "B", "B", "B", "B", "Ni", "Zn", "Zn", "Zn", "S", "Zn", "Zn", "S", "S", "S", "S", "S", "S", "S", "S", "Zn", "S", "Zn", "Zn", "Zn", "Zn", "Zn", "Zn", "Zn", "Zn", "Zn", "S", "S", "S", "S", "S", "S", "S", "S", "S", "S", "Zn", "Zn", "Zn", "Zn", "Zn", "S", "S", "S", "S", "S", "Zn", "Zn", "Zn", "Zn", "Zn", "S", "S", "S", "S", "S", "Zn", "Zn", "Zn", "Zn", "Zn", "S", "S", "S", "S", "S", "Zn", "Zn", "Zn", "Zn", "Zn", "S", "S", "S", "S", "S", "Zn", "Zn", "Zn", "Zn", "Zn", "S", "S", "S", "S", "S", "Zn", "Zn", "Zn", "Zn", "Zn", "S", "S", "S", "S", "S", "Zn", "Zn", "Zn", "Zn", "Zn", "S", "S", "S", "S", "Zn", "S", "Zn", "Zn", "Zn", "Zn", "Zn", "Zn", "Zn", "Zn", "S", "S", "Zn", "S", "S", "S", "S", "S", "Zn", "Zn", "S", "S", "Zn", "Ni", "Zn", "Zn", "S", "Ni", "Ni", "Ni", "Ni", "Ni", "Ni", "Ni", "Ni", "Ni", "Ni", "Ni", "B", "Ni", "Ni", "B", "B", "B", "B", "B", "B", "Ni", "Ni", "Ni", "Ni", "Ni", "Ni", "Ni", "Ni", "B", "B", "B", "B", "B", "B", "B", "Ni", "Ni", "Ni", "Ni", "Ni", "Ni", "Ni", "B", "B", "B", "B", "B", "B", "B", "Ni", "Ni", "Ni", "Ni", "Ni", "Ni", "Ni", "Ni", "Ni", "Ni", "Ni", "Ni", "Ni", "Ni", "B", "B", "B", "B", "B", "B", "B", "Ni", "Ni", "Ni", "Ni", "Ni", "Ni", "Ni", "B", "B", "B", "B", "B", "B", "B", "Ni", "Ni", "Ni", "Ni", "Ni", "Ni", "Ni", "B", "B", "B", "B", "B", "B", "B", "Ni", "Ni", "Ni", "Ni", "Ni", "Ni", "Ni", "Ni", "Ni", "Ni", "Ni", "Ni", "Ni", "Ni", "B", "B", "B", "B", "B", "B", "B", "Ni", "Ni", "Ni", "Ni", "Ni", "Ni", "Ni", "B", "B", "B", "B", "B", "B", "B", "Ni", "Ni", "Ni", "Ni", "Ni", "Ni", "Ni", "B", "B", "B", "B", "B", "B", "B", "Ni", "Ni", "Ni", "Ni", "Ni", "Ni", "Ni", "Ni", "Ni", "Ni", "Ni", "Ni", "Ni", "Ni", "B", "B", "B", "B", "B", "B", "B"], "cartesian_positions_angstrom": [[-10.195, -2.858, -15.831], [-6.388, -3.629, -15.808], [-2.554, -4.412, -15.798], [-6.38, -7.484, -15.785], [-2.552, -0.581, -15.786], [-6.385, 0.202, -15.781], [-6.379, 4.034, -15.755], [-8.43, -3.733, -15.435], [-4.629, -8.364, -15.451], [-4.618, 3.171, -15.38], [-4.627, -4.499, -15.391], [-4.618, -0.695, -15.391], [-0.792, -1.481, -15.362], [-8.422, 0.1, -15.295], [-4.047, -10.263, -15.172], [-3.995, 1.25, -15.154], [-4.091, -2.582, -15.159], [-7.907, -1.811, -15.147], [-4.085, -6.396, -15.153], [-7.887, -5.615, -15.093], [-7.813, 2.007, -15.063], [-2.045, -2.388, -14.036], [-5.883, -1.607, -14.003], [-9.21, -2.825, -14.002], [-5.412, 0.291, -13.97], [-5.37, -7.406, -13.951], [-9.194, -6.601, -13.919], [-5.424, -3.54, -13.913], [-1.565, -0.475, -13.908], [-5.76, 2.237, -13.823], [-9.686, -0.858, -13.889], [-1.613, -4.29, -13.831], [-5.827, -5.477, -13.706], [-2.022, 1.436, -13.618], [-9.655, -4.715, -13.503], [-3.617, -4.408, -13.544], [-7.431, -3.706, -13.514], [-3.593, -8.281, -13.563], [-7.363, -7.488, -13.484], [-3.555, -0.574, -13.458], [-7.386, 4.111, -13.423], [-7.476, 0.182, -13.365], [-4.075, -10.179, -13.174], [-4.075, 1.336, -13.092], [-4.032, -6.284, -12.993], [-7.874, -5.575, -12.898], [-5.36, 0.244, -12.009], [-5.771, -2.891, -11.73], [-9.262, -2.861, -11.728], [-1.977, -3.082, -11.714], [-7.527, -1.093, -11.514], [-5.789, -8.217, -11.474], [-5.737, 2.644, -11.398], [-3.869, -1.44, -11.376], [-7.707, -6.597, -11.254], [-3.844, -6.872, -11.213], [-7.725, 3.763, -11.234], [-9.531, -3.964, -9.616], [-5.734, -3.958, -9.585], [-1.957, -4.062, -9.552], [-1.928, 1.313, -9.519], [-7.599, 5.397, -9.6], [-5.672, 1.278, -9.469], [-7.657, 0.028, -9.493], [-3.769, -0.084, -9.49], [-3.874, -5.332, -9.459], [-7.623, -5.233, -9.355], [-1.88, -2.694, -7.661], [-9.551, -2.672, -7.663], [-5.724, -8.091, -7.63], [-5.717, -2.666, -7.643], [-5.715, 2.717, -7.611], [-7.608, 4.064, -7.641], [-7.636, -1.345, -7.617], [-3.841, -6.728, -7.596], [-7.617, -6.723, -7.591], [-3.793, -1.373, -7.573], [-5.719, -4.027, -5.727], [-5.716, 1.349, -5.714], [-1.9, -4.032, -5.728], [-5.714, -9.428, -5.714], [-9.532, -4.024, -5.737], [-3.808, 0.008, -5.706], [-7.624, -5.367, -5.695], [0.004, -0.002, -5.722], [-3.811, -5.373, -5.705], [-7.625, 0.001, -5.715], [-3.81, -1.347, -3.81], [-7.62, -6.735, -3.81], [-7.62, 4.041, -3.81], [-3.81, -6.735, -3.81], [-7.62, -1.347, -3.81], [-5.715, -8.082, -3.81], [-5.715, -2.694, -3.81], [-9.525, -2.694, -3.81], [-1.905, -2.694, -3.81], [-5.715, 2.694, -3.81], [-5.715, -9.429, -1.905], [-5.715, -4.041, -1.905], [-9.525, -4.041, -1.905], [-1.905, -4.041, -1.905], [-5.715, 1.347, -1.905], [-3.81, -5.388, -1.905], [-3.81, 0.0, -1.905], [-7.62, 0.0, -1.905], [-3.81, -10.776, -1.905], [-7.62, -5.388, -1.905], [-3.81, -6.735, 0.0], [-3.81, -1.347, 0.0], [-7.62, -1.347, 0.0], [-7.62, 4.041, 0.0], [-7.62, -6.735, 0.0], [-1.905, -2.694, 0.0], [-5.715, -8.082, 0.0], [-5.715, 2.694, 0.0], [-9.525, -2.694, 0.0], [-5.715, -2.694, 0.0], [-1.905, -4.041, 1.905], [-5.715, -9.429, 1.905], [-5.715, 1.347, 1.905], [-9.525, -4.041, 1.905], [-5.715, -4.041, 1.905], [-3.81, -10.776, 1.905], [-3.81, -5.388, 1.905], [-7.62, -5.388, 1.905], [-7.62, 0.0, 1.905], [-3.81, 0.0, 1.905], [-7.62, 4.041, 3.81], [-3.81, -6.735, 3.81], [-7.62, -6.735, 3.81], [-7.62, -1.347, 3.81], [-3.81, -1.347, 3.81], [-9.525, -2.694, 3.81], [-1.905, -2.694, 3.81], [-5.715, -2.694, 3.81], [-5.715, 2.694, 3.81], [-5.715, -8.082, 3.81], [-9.522, -4.025, 5.745], [-1.902, -4.079, 5.679], [-5.717, -4.072, 5.691], [-5.716, 1.371, 5.74], [-5.727, -9.375, 5.756], [-7.604, -0.011, 5.724], [-0.012, 0.051, 5.664], [-3.804, 0.043, 5.672], [-7.637, -5.406, 5.749], [-3.812, -5.411, 5.722], [-7.628, 4.05, 7.514], [-3.772, -1.36, 7.514], [-7.617, -1.407, 7.605], [-3.835, -6.77, 7.626], [-5.675, -2.68, 7.546], [-7.65, -6.667, 7.743], [-1.876, -2.702, 7.547], [-5.781, -8.044, 7.712], [-5.724, 2.717, 7.682], [-9.551, -2.716, 7.706], [-0.044, 0.082, 9.317], [-3.769, 0.009, 9.358], [-3.828, -5.385, 9.461], [-7.552, -0.066, 9.481], [-1.854, -4.129, 9.392], [-5.648, -3.954, 9.464], [-7.623, -5.197, 9.587], [-5.679, 1.301, 9.524], [-1.936, 1.416, 9.651], [-9.59, -3.984, 9.695], [-7.484, 3.903, 11.025], [-3.623, -1.328, 11.224], [-1.84, -2.771, 11.366], [-5.439, -2.745, 11.46], [-7.39, -1.222, 11.616], [-3.443, -6.211, 11.649], [-6.121, 2.115, 11.74], [-9.116, 0.192, 11.814], [-2.625, 1.557, 11.968], [-10.441, -4.488, 11.975], [-7.137, -5.608, 11.922], [-5.15, -6.121, 12.961], [-3.352, -4.343, 13.159], [-7.08, -3.611, 13.129], [-7.056, 0.308, 13.209], [-3.375, -7.886, 13.199], [-7.171, 4.211, 13.204], [-3.306, -0.443, 13.234], [-7.175, -7.322, 13.267], [-8.634, -1.67, 13.519], [-8.692, -5.46, 13.481], [-4.834, 1.442, 13.623], [-9.146, -3.523, 13.647], [-8.67, 2.196, 13.643], [-1.043, 0.724, 13.649], [-5.313, -8.079, 13.696], [-5.336, 3.353, 13.7], [-1.504, -1.24, 13.73], [-5.246, -4.3, 13.747], [-9.115, 0.285, 13.745], [-5.299, -0.478, 13.739], [-4.817, -2.411, 13.816], [-10.43, -4.499, 14.799], [-2.841, 1.652, 14.876], [-6.651, 2.387, 14.869], [-2.873, -6.074, 14.869], [-6.581, -5.33, 14.874], [-6.658, -1.444, 14.914], [-2.777, -2.218, 14.932], [-6.087, 4.366, 15.036], [-9.872, -2.54, 15.058], [-2.274, -4.114, 15.088], [-6.077, 0.512, 15.118], [-2.272, -0.24, 15.09], [-6.084, -3.35, 15.108], [-6.086, -7.211, 15.167], [-8.111, -3.441, 15.491], [-4.307, -8.084, 15.512], [-0.48, -1.119, 15.516], [-4.295, -0.383, 15.528], [-8.119, 0.402, 15.544], [-4.277, -4.217, 15.557], [-8.138, -7.275, 15.545], [-10.509, -5.455, 16.609], [-6.728, -6.243, 16.648], [-2.9, -7.012, 16.628], [-6.721, 1.456, 16.649], [-2.906, 0.692, 16.648], [-6.724, -2.399, 16.657], [-2.896, -3.166, 16.674], [-10.043, -3.526, 17.09], [-6.239, -4.296, 17.12], [-2.425, -5.071, 17.145], [-6.245, 3.411, 17.12], [-6.232, -8.144, 17.151], [-6.23, -0.446, 17.162], [-2.417, -1.203, 17.168], [-0.887, 0.754, 17.146], [-8.512, -5.399, 17.168], [-4.703, -6.182, 17.132], [-8.51, 2.296, 17.16], [-4.702, 1.523, 17.15], [-8.504, -1.561, 17.171], [-4.698, -2.33, 17.168], [-4.216, -8.102, 17.604], [-8.039, -3.482, 17.605], [-4.227, -4.255, 17.626], [-8.023, 4.226, 17.612], [-8.042, -7.326, 17.619], [-8.032, 0.374, 17.625], [-4.22, -0.394, 17.625], [-10.483, -5.477, 18.733], [-6.672, -6.254, 18.738], [-2.861, -7.047, 18.73], [-6.673, 1.455, 18.744], [-2.87, 0.681, 18.75], [-6.673, -2.422, 18.746], [-2.864, -3.183, 18.752], [-1.116, -0.227, 19.06], [-8.732, -6.385, 19.071], [-4.922, -7.161, 19.058], [-8.725, 1.314, 19.079], [-4.927, 0.539, 19.075], [-8.722, -2.536, 19.079], [-4.915, -3.309, 19.085], [-4.405, -9.043, 19.44], [-8.206, -4.421, 19.442], [-4.388, -5.2, 19.435], [-8.21, 3.285, 19.444], [-4.406, 2.505, 19.446], [-8.2, -0.572, 19.447], [-4.397, -1.341, 19.451], [-9.533, -5.552, 20.549], [-5.718, -6.325, 20.545], [-9.528, -1.699, 20.551], [-5.721, 1.375, 20.561], [-1.913, 0.601, 20.556], [-5.718, -2.467, 20.558], [-1.906, -3.237, 20.562], [-7.727, 5.154, 21.012], [-7.726, -6.394, 21.002], [-3.914, -7.164, 20.996], [-7.726, 1.303, 21.012], [-3.919, 0.533, 21.02], [-7.726, -2.545, 21.012], [-3.917, -3.318, 21.015], [-9.981, -3.643, 21.069], [-6.166, -4.412, 21.066], [-2.356, -5.179, 21.079], [-6.174, 3.284, 21.08], [-6.172, -8.266, 21.076], [-6.168, -0.563, 21.087], [-2.364, -1.336, 21.09], [-4.365, -9.103, 21.533], [-8.175, -4.486, 21.529], [-4.362, -5.26, 21.53], [-8.178, 3.212, 21.538], [-4.371, 2.443, 21.534], [-8.176, -0.638, 21.538], [-4.365, -1.411, 21.547], [-9.491, -5.616, 22.642], [-5.685, -6.386, 22.632], [-9.504, -1.763, 22.645], [-5.696, 1.318, 22.657], [-1.879, 0.541, 22.651], [-5.693, -2.536, 22.649], [-1.878, -3.303, 22.657], [-8.972, -3.648, 23.009], [-5.165, -4.421, 23.003], [-8.976, 0.2, 23.022], [-5.168, 3.278, 23.02], [-5.161, -8.273, 23.012], [-5.163, -0.57, 23.022], [-1.366, -1.343, 23.02], [-3.409, -9.179, 23.345], [-7.215, -4.543, 23.335], [-3.408, -5.304, 23.346], [-7.221, 3.168, 23.354], [-3.415, 2.371, 23.342], [-7.22, -0.694, 23.347], [-3.41, -1.466, 23.362], [-5.865, 4.227, 24.474], [-5.863, -7.328, 24.448], [-9.671, -2.707, 24.464], [-5.853, 0.368, 24.482], [-2.04, -0.399, 24.486], [-5.852, -3.476, 24.475], [-2.053, -4.243, 24.482], [-9.184, -4.626, 24.924], [-5.38, -5.396, 24.903], [-9.193, -0.773, 24.932], [-5.38, 2.297, 24.947], [-5.375, -9.252, 24.935], [-5.374, -1.555, 24.934], [-1.571, -2.319, 24.945], [-7.654, 5.036, 25.009], [-7.662, -6.507, 24.951], [-3.844, -7.28, 24.932], [-7.654, 1.188, 24.954], [-3.835, 0.404, 24.975], [-7.657, -2.663, 24.939], [-3.84, -3.432, 24.984], [-10.975, -3.798, 25.45], [-7.162, -4.558, 25.433], [-3.376, -5.332, 25.454], [-7.17, 3.13, 25.439], [-3.355, 2.363, 25.414], [-7.167, -0.716, 25.441], [-3.363, -1.511, 25.483]]}}], "notes_on_the_results": {"notes": ["the search could add or remove atoms at the chemical potentials given, as if from a reservoir, and the interface energy includes what that gained; had the two crystals been their only source, with pure elements left over, the same cells would give 1.92 J/m², or less if those elements reacted in turn", "the calculated gap is 0.2 to 0.4 eV narrower than the measured one"]}, "run_times": ["structure search with the learned potential PET-MAD, 2 runs (180 to 346 atoms): 1,531 to 2,674 s each on 16 vCPUs (AMD EPYC).", "r²SCAN relaxation in our DFT code (180 atoms): 202 s on 16 vCPUs (Intel Xeon).", "r²SCAN single point in our DFT code (180 atoms): 1,485 s on 16 vCPUs (AMD EPYC).", "r²SCAN relaxation in our DFT code (346 atoms): 422 s on 60 vCPUs (AMD EPYC).", "r²SCAN single point in our DFT code (346 atoms): 339 s on 60 vCPUs (AMD EPYC)."]}